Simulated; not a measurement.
{"formula": "Rh7Te", "space_group": "Fm-3m", "property": "optical response and colour of a metal", "method": {"name": "r²SCAN", "program": "dft", "known_error": "In our tests on 21 metals, its reflectance near 633 nm missed the measured one by 4 percentage points in the median, but by 19 to 28 in copper, TiN and AuAl₂, and in an earlier test by 38 in VN."}, "notes": ["The spectrum is that of independent particles, without local fields or spin–orbit coupling. The free electrons' damping isn't calculated, but taken as 0.1 eV. The transitions between bands are smeared by 0.1 eV, and their lifetimes, which would smooth peaks and dips, are left out.", "A reflectance is a flat surface's at normal incidence, and the colour is that of its mirror reflection in daylight. They and ε are means over polarisations. The film is free-standing and has that mean ε, and the sunlight is AM1.5G. The sphere is far smaller than the wavelength, and a value for a range is a mean over photon energy.", "The lowest plasmon is taken as the first energy at which ε₁ rises through zero with an ε₂ under 2, or under 5 if that zero is sharp. The strongest peak of energy loss can lie far higher. Over 8 eV ε₁ often grazes zero, so the plasmon can be many eV wide, and another zero could have counted. Its energy hasn't been tested against measurement."], "values": {"unscreened_plasma_energy_of_free_electrons_eV": 5.91, "lowest_plasmon_eV": 21.25, "interband_onset_eV": null, "reflectance_percent": {"450 nm": 71, "550 nm": 73, "633 nm": 74, "650 nm": 74}, "permittivity_at_633_nm": {"ε1": -22, "ε2": 36}, "interband_ε2": {"0.5 eV": 103, "0.75 eV": 95, "1 eV": 66, "1.25 eV": 57, "1.5 eV": 55, "2 eV": 35, "3 eV": 16, "5 eV": 7.9}, "plasmonic_quality_−ε1/ε2_at_633_nm": 0.59, "colour_CIELAB": {"L*": 89, "a*": 0, "b*": 2, "C*": 2}, "sunlight_absorbed_by_an_opaque_piece_percent": 25, "daylight_through_a_10_nm_film_percent": 12, "absorption_of_a_small_sphere_in_water_um2_per_um3": {"400 to 700 nm": 8.6, "700 to 1350 nm": 2.3}, "mean_interband_ε2_from_800_to_2500_nm": 75}, "structure": {"cell": {"a": 7.734}, "sites": [["Rh", "4a", 0, 0, 0], ["Rh", "24d", 0, 0.25, 0.25], ["Te", "4b", 0.5, 0.5, 0.5]], "relaxed_in": "r²SCAN", "starting_structure": "a calculated one from the Alexandria database"}, "ground_state": {"method": "r²SCAN", "program": "dft", "energy_above_hull_meV_per_atom": 87, "magnetic_order": "none"}, "notes_on_the_results": {"notes": ["The mean ε₁ first rises through zero at 9.48 eV, but with an ε₂ of 2.7 that is too damped to count as a plasmon. With such a loss a zero counts only if its width is under a fifth of its energy, and this one's width is 4.75 eV. The lowest zero that is sharp, or has little loss, is the plasmon at 21.25 eV.", "The mean ε₂ of the transitions between bands is already over 1 at 0.3 eV, the lowest energy that is looked at, so no onset is given. A clear window, in which it stays under 1 just above the plasmon, is looked for only where the plasmon lies under 5 eV.", "The absorption of a small sphere of it in water has no strong, clear peak between 0.5 and 5 eV, but rises to 67 μm² per μm³ by 5 eV. The sphere's plasmon needs ε₁ near −3.5 and a small ε₂."]}, "run_times": {"this_property": ["r²SCAN single point with independent-particle optics (8 atoms, 8×8×8 k-mesh, 141 bands, k·p interpolation between the k-points): 38 s on 4 vCPUs (AMD EPYC)."]}}